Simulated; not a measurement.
{"molecule": "LaFCl2", "what": "How dichlorofluorolanthanum ionises, takes up an electron and breaks into ions, in the gas", "formula": "Cl2FLa", "about": "Each species is calculated as one molecule in vacuum, in its lowest form found. Molecules are chosen to fill series, and some have never been made.", "series": ["The ions of MFCl2, in the gas", "The ions of LaCl2X, in the gas", "The ions of LaF₃₋ₙClₙ, in the gas", "Ions by the loss of F from MFCl2, in the gas", "Ions by the loss of X from LaCl2X, in the gas", "Ions by the loss of Cl from MFCl2, in the gas", "Ions by the loss of Cl from LaCl2X, in the gas"], "method": {"program": "PySCF 2.15.1, with density fitting. Our own code converges most of its orbitals, by direct minimisation, moves the atoms, and does some of its sums in a faster order.", "structures": "Relaxed in ωB97X-D3(BJ) and def2-TZVP (def2-SVP on C and H past 12 atoms), with core potentials beyond Kr, and with diffuse s and p functions for an anion. Differences of its forces gave the harmonic vibrations. Hirshfeld's charges and spins rest on spherical, spin-restricted Hartree–Fock atoms in their ground configurations, with fractional fillings.", "search": "A neutral's shapes, conformers and spins were searched with the learned potential OrbMol-v2, and then with DFT. Each ion was relaxed in its likely spins, first in def2-SVP, from the neutral's structure, from forms that the potential proposed and, with up to 8 atoms, from stretched and bent ones. It's the lowest form that any start reached, even if its bonds changed. Other isomers weren't searched for, and may lie lower.", "energies": "Differences of single points on those structures, with all electrons and scalar relativity (X2C), in x2c-TZVPPall with diffuse s, p and d functions (on H, x2c-TZVPall with a diffuse s). Each electronic state is the lowest found in ωB97X-D3(BJ), and the other methods start from it. Open shells are unrestricted, and so is a singlet where that was found to lower it. The main method is ωB97M-V, whose VV10 term is added after convergence, and B2GP-PLYP is a double hybrid. Each species has the spin that is lowest in ωB97M-V, unless all three other functionals put another lower. PBE0, and r²SCAN more so, tend to spread a hole or an extra electron too widely, which makes such ions too stable. An anion counts only if it holds its electron, in ωB97M-V and at its own structure, since the energy of one that doesn't depends on the basis.", "CCSD(T)": "On BHandHLYP's determinant of the same state, in x2c-QZVPPall with diffuse s to f functions (on H, x2c-TZVPPall with diffuse s and p). The empty orbitals are cut to the natural ones with fillings over about 10⁻⁴, and MP2 adds the rest. The valence is correlated, with the outer core of groups 1 to 12 and the filled d shell of groups 13 and 14. It isn't extrapolated to a complete basis.", "shared_terms": "Every method's value includes the same spin–orbit shift, from two-component X2C with Boettger's screening, in a split-valence basis, with 30% exact and 70% non-collinear Slater exchange, whose spin part is scaled where a transition metal's spin would otherwise change. In tests that scaling itself lowered a state by up to 0.14 eV (2% of an ionisation energy), and which states had it isn't recorded. The shift can also miss much of a degenerate level's lowering, which matters most in small radicals of heavy metals. Adiabatic values and thresholds are for 0 K, with the same unscaled zero-point energies. Vertical ones have none. An affinity is positive where the anion lies below the neutral.", "neutrals_whose_search_was_refined_in_PBE0-D3(BJ)_in_dft": ["LaFCl2", "LaCl2"]}, "checks_against_measurements": ["On 24 measured vertical ionisation energies of transition metals' compounds (d⁰ and d¹⁰ halides and oxides, metallocenes and two carbonyls), ωB97M-V is off by a mean of 0.22 eV (2.3%), which passes the limit of 5% that was set beforehand, as do its trends. Its mean signed error is -0.7%, and its largest is 0.64 eV. Its differences between related molecules are 32% off, and 27 of the 30 that are clearly not zero have the right sign. The other methods' mean errors are PBE0-D3(BJ) 3.5% on 24, r²SCAN-D4 4.2% on 24, B2GP-PLYP-D3(BJ) 4.2% on 24, CCSD(T) 1.6% on 16.", "On 23 measured adiabatic ionisation energies of transition metals' compounds (small oxides, carbonyls, Cp compounds and three monofluorides), ωB97M-V is off by a mean of 0.22 eV (2.9%), which passes the limit of 5% that was set beforehand, as do its trends. It had no case like this one, so this counts as unchecked.", "On 36 measured adiabatic electron affinities of transition metals' compounds (mostly oxides and carbonyls, with only two halides), ωB97M-V is off by a mean of 0.20 eV (9.8%), which passes the limit of 12% that was set beforehand, as do its trends. It had no case like this one, so this counts as unchecked.", "On 14 measured vertical detachment energies (two thirds of them of metal halides' closed-shell anions), ωB97M-V is off by a mean of 0.13 eV (2.7%), but that is too few to judge. It gave no value for 1 more. Its mean signed error is -2.0%, and its largest is 0.22 eV. Its differences between related molecules are 17% off, and 5 of the 5 that are clearly not zero have the right sign. The other methods' mean errors are PBE0-D3(BJ) 11.1% on 14, r²SCAN-D4 15.0% on 14, B2GP-PLYP-D3(BJ) 5.4% on 14, CCSD(T) 1.2% on 14.", "On 16 measured thresholds of dissociative ionisation (of halomethanes, three hydrides and three carbonyls), ωB97M-V is off by a mean of 0.25 eV (2.1%), which passes the limit of 3% that was set beforehand, as do its trends. It had no case like this one, so this counts as unchecked.", "Vertical affinities and the other thresholds have no check of their own."], "check_of_the_search": "120 of these molecules, of up to 25 atoms, were drawn at random and calculated again from other starts, with twice the search. Of 63 main-group ones, 59 kept their ionisation energies and adiabatic affinity within 0.05 eV (about 0.5% of an ionisation energy), and in 1 a value changed by over 0.2 eV or only one search found the ion. Of 57 with a transition metal, 54 kept their ionisation energies and adiabatic affinity within 0.05 eV (about 0.5% of an ionisation energy), and in none a value changed by over 0.2 eV or only one search found the ion.", "check_in_a_second_code": "Psi4 1.11 repeated ωB97M-V's single points for 56 small molecules drawn at random, from its own first guess and with no search for the electronic state. Of 99 adiabatic ionisation energies and affinities, 88 agree within 0.02 eV (about 0.2% of an ionisation energy, or 1% of an affinity), and 9 differ by over 0.1 eV. In 8 of those Psi4's total energies are the higher, as they would be if it stopped in a higher state. The median difference is 0.3 meV. ", "ionisation": {"vertical_ionisation_energy": {"eV": {"ωB97M-V": 11.24, "PBE0-D3(BJ)": 10.76, "r²SCAN-D4": 10.52, "B2GP-PLYP-D3(BJ)": 11.03, "CCSD(T)": 11.25}, "agreement": "They agree on its sign, and span 0.73 eV (6% of ωB97M-V's).", "of_which_eV": {"spin–orbit": -0.01}}, "adiabatic_ionisation_energy": {"eV": {"ωB97M-V": 9.98, "PBE0-D3(BJ)": 9.82, "r²SCAN-D4": 9.74, "B2GP-PLYP-D3(BJ)": 9.99, "CCSD(T)": 10.06}, "agreement": "They agree on its sign, and span 0.32 eV (3% of ωB97M-V's).", "of_which_eV": {"zero-point": 0.01, "spin–orbit": 0.0}}, "the_ion's_relaxation_from_the_neutral's_structure_in_ωB97M-V_eV": -1.28, "the_orbital_that_is_emptied_in_ωB97M-V": {"percent_on": {"Cl 3p": 97}, "rms_radius_Å": 2.5, "without_that_electron_it_is_a": "doublet"}}, "attachment": {"vertical_electron_affinity": {"eV": {"ωB97M-V": 1.03, "PBE0-D3(BJ)": 1.2, "r²SCAN-D4": 1.21, "B2GP-PLYP-D3(BJ)": 1.17, "CCSD(T)": 1.18}, "agreement": "They agree on its sign, and span 0.18 eV (17% of ωB97M-V's).", "of_which_eV": {"spin–orbit": 0.0}}, "adiabatic_electron_affinity": {"eV": {"ωB97M-V": 1.1, "PBE0-D3(BJ)": 1.22, "r²SCAN-D4": 1.23, "B2GP-PLYP-D3(BJ)": 1.23, "CCSD(T)": 1.25}, "agreement": "They agree on its sign, and span 0.15 eV (14% of ωB97M-V's).", "of_which_eV": {"zero-point": 0.01, "spin–orbit": -0.02}}, "anion's_vertical_detachment_energy": {"eV": {"ωB97M-V": 1.28, "PBE0-D3(BJ)": 1.42, "r²SCAN-D4": 1.4, "B2GP-PLYP-D3(BJ)": 1.39, "CCSD(T)": 1.42}, "agreement": "They agree on its sign, and span 0.14 eV (11% of ωB97M-V's).", "of_which_eV": {"spin–orbit": 0.0}}, "the_ion's_relaxation_from_the_neutral's_structure_in_ωB97M-V_eV": -0.08, "the_extra_electron's_orbital_in_the_relaxed_anion_in_ωB97M-V": {"percent_on": {"La 6s": 46, "La 5d": 35, "beyond the free atoms' filled and partly filled shells": 18}, "rms_radius_Å": 2.5, "without_that_electron_it_is_a": "singlet"}}, "breaking": {"a_threshold_is": "The least energy that an electron has to bring, for two parts at rest in their lowest forms. An ion can appear later than that, since no barrier or rate of breaking is calculated, and attachment happens only at the molecule's resonances, which aren't calculated either. A negative threshold means that the step gives out energy. To break a bond into neutrals or an ion pair, an electron usually has to excite the molecule first, which can take several eV more than the energy given. Only the breaks that are listed were calculated, and another, such as one within a ligand or the loss of H2 or HX, may need less.", "breaks": [{"parts": [{"species": "LaCl2", "name": "lanthanum dichloride", "spins": {"LaCl2": "doublet", "LaCl2⁺": "singlet", "LaCl2⁻": "singlet"}, "in_ωB97M-V_eV": {"adiabatic ionisation energy": 5.86, "adiabatic electron affinity": 1.28}}, {"species": "F", "name": "fluorine atom", "spins": {"F": "doublet", "F⁺": "triplet", "F⁻": "singlet"}, "in_ωB97M-V_eV": {"adiabatic ionisation energy": 17.43, "adiabatic electron affinity": 3.34}}], "thresholds": [{"bond dissociation energy at 0 K": "LaFCl2 → LaCl2 + F", "eV": {"ωB97M-V": 6.88, "PBE0-D3(BJ)": 6.62, "r²SCAN-D4": 6.73, "B2GP-PLYP-D3(BJ)": 6.67, "CCSD(T)": 6.81}, "agreement": "They agree on its sign, and span 0.26 eV (4% of ωB97M-V's).", "of_which_eV": {"zero-point": -0.04, "spin–orbit": 0.0}}, {"dissociative ionisation": "e⁻ + LaFCl2 → LaCl2⁺ + F + 2 e⁻", "eV": {"ωB97M-V": 12.73, "PBE0-D3(BJ)": 12.56, "r²SCAN-D4": 12.66, "B2GP-PLYP-D3(BJ)": 12.62, "CCSD(T)": 12.74}, "agreement": "They agree on its sign, and span 0.18 eV (1% of ωB97M-V's).", "of_which_eV": {"zero-point": -0.03, "spin–orbit": 0.0}, "dissociation_energy_of_LaFCl2⁺_into_these_in_ωB97M-V_eV": 2.76}, {"dissociative ionisation": "e⁻ + LaFCl2 → LaCl2 + F⁺ + 2 e⁻", "eV": {"ωB97M-V": 24.31, "PBE0-D3(BJ)": 24.05, "r²SCAN-D4": 24.26, "B2GP-PLYP-D3(BJ)": 24.04, "CCSD(T)": 24.13}, "agreement": "They agree on its sign, and span 0.27 eV (1% of ωB97M-V's).", "of_which_eV": {"zero-point": -0.04, "spin–orbit": 0.0}, "dissociation_energy_of_LaFCl2⁺_into_these_in_ωB97M-V_eV": 14.33}, {"dissociative attachment": "e⁻ + LaFCl2 → LaCl2⁻ + F", "eV": {"ωB97M-V": 5.6, "PBE0-D3(BJ)": 5.5, "r²SCAN-D4": 5.54, "B2GP-PLYP-D3(BJ)": 5.4, "CCSD(T)": 5.35}, "agreement": "They agree on its sign, and span 0.25 eV (4% of ωB97M-V's).", "of_which_eV": {"zero-point": -0.05, "spin–orbit": -0.01}, "dissociation_energy_of_LaFCl2⁻_into_these_in_ωB97M-V_eV": 6.69}, {"dissociative attachment": "e⁻ + LaFCl2 → LaCl2 + F⁻", "eV": {"ωB97M-V": 3.54, "PBE0-D3(BJ)": 3.4, "r²SCAN-D4": 3.44, "B2GP-PLYP-D3(BJ)": 3.31, "CCSD(T)": 3.46}, "agreement": "They agree on its sign, and span 0.23 eV (6% of ωB97M-V's).", "of_which_eV": {"zero-point": -0.04, "spin–orbit": 0.0}, "dissociation_energy_of_LaFCl2⁻_into_these_in_ωB97M-V_eV": 4.64}, {"ion pair": "e⁻ + LaFCl2 → LaCl2⁺ + F⁻ + e⁻", "eV": {"ωB97M-V": 9.4, "PBE0-D3(BJ)": 9.34, "r²SCAN-D4": 9.38, "B2GP-PLYP-D3(BJ)": 9.27, "CCSD(T)": 9.4}, "agreement": "They agree on its sign, and span 0.13 eV (1% of ωB97M-V's).", "of_which_eV": {"zero-point": -0.03, "spin–orbit": 0.0}}]}, {"parts": [{"species": "LaFCl", "name": "chlorofluorolanthanum", "spins": {"LaFCl": "doublet", "LaFCl⁺": "singlet", "LaFCl⁻": "singlet"}, "in_ωB97M-V_eV": {"adiabatic ionisation energy": 5.71, "adiabatic electron affinity": 1.11}}, {"species": "Cl", "name": "chlorine atom", "spins": {"Cl": "doublet", "Cl⁺": "triplet", "Cl⁻": "singlet"}, "in_ωB97M-V_eV": {"adiabatic ionisation energy": 12.99, "adiabatic electron affinity": 3.59}}], "thresholds": [{"bond dissociation energy at 0 K": "LaFCl2 → LaFCl + Cl", "eV": {"ωB97M-V": 5.41, "PBE0-D3(BJ)": 5.25, "r²SCAN-D4": 5.28, "B2GP-PLYP-D3(BJ)": 5.28, "CCSD(T)": 5.29}, "agreement": "They agree on its sign, and span 0.16 eV (3% of ωB97M-V's).", "of_which_eV": {"zero-point": -0.03, "spin–orbit": -0.03}}, {"dissociative ionisation": "e⁻ + LaFCl2 → LaFCl⁺ + Cl + 2 e⁻", "eV": {"ωB97M-V": 11.12, "PBE0-D3(BJ)": 11.07, "r²SCAN-D4": 11.08, "B2GP-PLYP-D3(BJ)": 11.11, "CCSD(T)": 11.08}, "agreement": "They agree on its sign, and span 0.05 eV (0% of ωB97M-V's).", "of_which_eV": {"zero-point": -0.02, "spin–orbit": -0.02}, "dissociation_energy_of_LaFCl2⁺_into_these_in_ωB97M-V_eV": 1.14}, {"dissociative ionisation": "e⁻ + LaFCl2 → LaFCl + Cl⁺ + 2 e⁻", "eV": {"ωB97M-V": 18.4, "PBE0-D3(BJ)": 18.23, "r²SCAN-D4": 18.31, "B2GP-PLYP-D3(BJ)": 18.17, "CCSD(T)": 18.19}, "agreement": "They agree on its sign, and span 0.23 eV (1% of ωB97M-V's).", "of_which_eV": {"zero-point": -0.03, "spin–orbit": 0.0}, "dissociation_energy_of_LaFCl2⁺_into_these_in_ωB97M-V_eV": 8.42}, {"dissociative attachment": "e⁻ + LaFCl2 → LaFCl⁻ + Cl", "eV": {"ωB97M-V": 4.3, "PBE0-D3(BJ)": 4.25, "r²SCAN-D4": 4.44, "B2GP-PLYP-D3(BJ)": 4.16, "CCSD(T)": 3.98}, "agreement": "They agree on its sign, and span 0.46 eV (11% of ωB97M-V's).", "of_which_eV": {"zero-point": -0.04, "spin–orbit": -0.06}, "dissociation_energy_of_LaFCl2⁻_into_these_in_ωB97M-V_eV": 5.39}, {"dissociative attachment": "e⁻ + LaFCl2 → LaFCl + Cl⁻", "eV": {"ωB97M-V": 1.82, "PBE0-D3(BJ)": 1.74, "r²SCAN-D4": 1.71, "B2GP-PLYP-D3(BJ)": 1.77, "CCSD(T)": 1.76}, "agreement": "They agree on its sign, and span 0.11 eV (6% of ωB97M-V's).", "of_which_eV": {"zero-point": -0.03, "spin–orbit": 0.01}, "dissociation_energy_of_LaFCl2⁻_into_these_in_ωB97M-V_eV": 2.92}, {"ion pair": "e⁻ + LaFCl2 → LaFCl⁺ + Cl⁻ + e⁻", "eV": {"ωB97M-V": 7.53, "PBE0-D3(BJ)": 7.55, "r²SCAN-D4": 7.51, "B2GP-PLYP-D3(BJ)": 7.6, "CCSD(T)": 7.55}, "agreement": "They agree on its sign, and span 0.09 eV (1% of ωB97M-V's).", "of_which_eV": {"zero-point": -0.02, "spin–orbit": 0.02}}]}], "notes": ["In ωB97M-V the lowest dissociative ionisation here is e⁻ + LaFCl2 → LaFCl⁺ + Cl + 2 e⁻, at 11.12 eV. It's the lowest in the other methods too.", "In ωB97M-V the lowest dissociative attachment here is e⁻ + LaFCl2 → LaFCl + Cl⁻, at 1.82 eV. It's the lowest in the other methods too."]}, "structures": [{"species": "LaFCl2", "spin": "singlet", "in_ωB97X-D3(BJ)": {"parts": [{"part": "La", "count": 1, "Hirshfeld_charge_e": 1.06}, {"part": "F", "count": 1, "distances_Å": {"La–F": 2.13}, "Hirshfeld_charge_e": -0.38}, {"part": "Cl", "count": 2, "distances_Å": {"La–Cl": 2.608}, "Hirshfeld_charge_e": -0.34}], "angles_degrees": {"Cl–La–Cl": [121], "Cl–La–F": [117, 118]}, "zero_point_energy_eV": 0.088, "harmonic_wavenumbers_cm⁻¹": "32 74 109 326 343 535", "atoms_Å": "La 0.000 0.000 0.000; F 0.472 0.960 -1.841; Cl 1.977 -0.933 1.422; Cl -2.402 -0.978 0.265"}}, {"species": "LaFCl2⁺", "spin": "doublet", "⟨S²⟩_in_ωB97M-V": 0.76, "starts_relaxed": {"by the learned potential": 20, "by DFT": 8}, "in_ωB97X-D3(BJ)": {"parts": [{"part": "La", "count": 1, "Hirshfeld_charge_e": 1.33, "Hirshfeld_spin": 0.01}, {"part": "F", "count": 1, "distances_Å": {"La–F": 2.058}, "Hirshfeld_charge_e": -0.31, "Hirshfeld_spin": 0.0}, {"part": "Cl", "count": 2, "distances_Å": {"La–Cl": 2.67}, "Hirshfeld_charge_e": -0.01, "Hirshfeld_spin": 0.5}], "angles_degrees": {"Cl–La–Cl": [59], "Cl–La–F": [112]}, "zero_point_energy_eV": 0.096, "harmonic_wavenumbers_cm⁻¹": "67 84 218 235 338 606", "atoms_Å": "La 0.000 0.000 0.000; F 0.575 0.286 -1.956; Cl 1.110 -2.190 1.049; Cl -1.399 -2.253 0.318"}}, {"species": "LaFCl2⁻", "spin": "doublet", "⟨S²⟩_in_ωB97M-V": 0.75, "starts_relaxed": {"by the learned potential": 20, "by DFT": 8}, "in_ωB97X-D3(BJ)": {"parts": [{"part": "La", "count": 1, "Hirshfeld_charge_e": 0.27, "Hirshfeld_spin": 0.96}, {"part": "F", "count": 1, "distances_Å": {"La–F": 2.177}, "Hirshfeld_charge_e": -0.42, "Hirshfeld_spin": 0.01}, {"part": "Cl", "count": 2, "distances_Å": {"La–Cl": 2.683}, "Hirshfeld_charge_e": -0.43, "Hirshfeld_spin": 0.01}], "angles_degrees": {"Cl–La–Cl": [115], "Cl–La–F": [111, 112]}, "zero_point_energy_eV": 0.079, "harmonic_wavenumbers_cm⁻¹": "60 78 97 278 286 475", "atoms_Å": "La 0.000 0.000 0.000; F 0.533 0.570 -2.032; Cl 2.021 -1.249 1.245; Cl -2.348 -1.296 0.072"}}], "run_times": ["ωB97X-D3(BJ) relaxations of a neutral species, with its vibrations, and its single points in four functionals and with spin–orbit coupling, and its ions at that structure, its Hartree–Fock orbitals and its dipole in small fields, in PySCF, 5 runs (1 to 4 atoms): 14 to 369 s each on 4 vCPUs (AMD EPYC).", "CCSD(T) in a quadruple-zeta basis, in PySCF, 12 runs (3 to 4 atoms): 60 to 1,011 s each on 8 vCPUs (AMD EPYC, Intel Xeon).", "search over the ions' shapes, conformers and spins, with the learned potential OrbMol-v2, 3 runs (3 to 4 atoms): 16 to 25 s each on 4 vCPUs (AMD EPYC).", "ωB97X-D3(BJ) relaxations of a cation, with its vibrations, and its single points in four functionals and with spin–orbit coupling, in PySCF, 5 runs (1 to 4 atoms): 10 to 513 s each on 4 vCPUs (AMD EPYC).", "ωB97X-D3(BJ) relaxations of an anion, with its vibrations, and its single points in four functionals and with spin–orbit coupling, in PySCF, 5 runs (1 to 4 atoms): 13 to 654 s each on 4 vCPUs (AMD EPYC).", "CCSD(T) in a quadruple-zeta basis, in PySCF, 6 runs (1 atoms): 6 to 10 s each on 4 vCPUs (AMD EPYC).", "search over shapes, conformers and spins, with the learned potential OrbMol-v2 (3 atoms): 10 s on 4 vCPUs (AMD EPYC)."]}